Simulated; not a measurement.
{"formula": "Gd2O3", "space_group": "R-3c", "property": "magnetic ordering temperature, exchange couplings and magnons", "method": {"name": "r²SCAN fit to collinear orders' energies, with a classical Monte Carlo", "program": "The DFT code and UppASD 6.0.2", "known_error": "Our tests had too few crystals with such spins to give its error."}, "notes": ["The couplings are from the energies of collinear orders, with the relaxed crystal held. 13 runs were made, in cells of up to 20 atoms. The k-meshes have 32 to 64 points.", "The magnons are from linear spin-wave theory without anisotropy.", "The Curie–Weiss temperature is much rougher than an ordering temperature, and can have the wrong sign where couplings compete.", "A coupling's neighbours are the number of such pairs that an atom of its first site has, on average.", "With the same couplings, quantum spins S would have mean-field and Curie–Weiss temperatures (S + 1)/S times as large as these classical ones.", "The model leaves out the spins' dipolar energy, which matters where they order at a few kelvin.", "The remaining notes are on the crystal's structure and ground state.", "The gap in r²SCAN is typically 20 to 30% too narrow, by our tests.", "r²SCAN can choose the wrong magnetic order, or give one to a crystal that really has none."], "caution": "The crystal's structure or ground state is in some doubt; see the notes after the results.", "structure": {"cell": {"a": 5.899, "c": 15.235}, "sites": [["Gd", "12c", 0, 0, 0.1406], ["O", "18e", 0.2907, 0, 0.25]], "relaxed_in": "r²SCAN", "starting_structure": "a calculated one from the Alexandria database"}, "values": {"neel_temperature_K": 10, "mean_field_temperature_K": 16, "curie_weiss_temperature_K": -24, "model_keeps_the_order": true, "magnon_bandwidth_meV": 1.2, "fastest_magnon_speed_km_per_s": 0.39, "slowest_magnon_speed_km_per_s": 0.33, "mean_spins_with_what_they_induce_μB": {"Gd": 7.0}, "chief_couplings": [{"pair": "Gd–Gd", "distance_Å": 3.33, "neighbours": 1, "spins": "opposed", "J_meV": -1.37}, {"pair": "Gd–Gd", "distance_Å": 3.5, "neighbours": 3, "spins": "opposed", "J_meV": -1.01}, {"pair": "Gd–Gd", "distance_Å": 3.83, "neighbours": 3, "spins": "opposed", "J_meV": -0.23}, {"pair": "Gd–Gd", "distance_Å": 4.25, "neighbours": 6, "spins": "parallel", "J_meV": -0.18}, {"pair": "Gd–Gd", "distance_Å": 4.28, "neighbours": 1, "spins": "opposed", "J_meV": -0.1}, {"pair": "Gd–Gd", "distance_Å": 6.11, "neighbours": 6, "spins": "parallel", "J_meV": 0.01}]}, "measured": ["Measured on Gd2O3 (Ia-3): Curie-Weiss temperature -17 K.", "Measured on Gd2O3 (Ia-3): Curie-Weiss temperature -18 K.", "Measured on Gd2O3 (cubic, Ia-3): Néel temperature 1.6 K (approximate).", "Measured on Gd2O3 (cubic anti-bixbyite, Ia-3): Néel temperature 1.6 K."], "ground_state": {"method": "r²SCAN", "program": "dft", "energy_above_hull_meV_per_atom": 49, "magnetic_order": "antiferromagnetic"}, "notes_on_the_results": {"notes": ["They are fitted to E = −Σ J e·e over pairs of unit vectors, so a positive J favours parallel spins. There are 7 couplings, out to 6.1 Å, which take in those of longer bonds. Of the couplings, 1 is too small to tell from none, and taken as none. The fit misses the energies by 0.01 meV per spin, where those energies span 5.2 meV per spin.", "All of one atom's couplings add up to: Gd +4.20 meV. In such a sum each counts as positive where it favours this order. In the model, parallel spins lie 5.2 meV per spin above this order, with the structure held.", "In the model this order is stable against every small turn, so no spiral, canting or other order lies lower.", "The remaining notes are on the crystal's structure and ground state.", "The crystal lies 49 meV per atom above another structure of this formula, a measured one (COD 4004084) in space group Ia-3."]}, "run_times": {"this_property": ["r²SCAN single point, 13 runs (spin-polarised): from 10 s (10 atoms, 4×4×4 k-mesh) to 58 s (20 atoms, 36 k-points) on 4 vCPUs (AMD EPYC), summing to 4.8 min.", "UppASD, classical Heisenberg Monte Carlo temperature scan with the model's ground state and spin waves (4 spins and 40 couplings per cell, supercells of some thousands of spins): 17 s on 16 vCPUs (Intel Xeon).", "Together these used 24 vCPU-minutes."]}}